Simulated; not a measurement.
{"formula": "Cs3Sb2Br9", "space_group": "P-3m1", "property": "an insulator's quasiparticle gap, with spin–orbit coupling", "method": {"name": "G₀W₀ with spin–orbit coupling, starting from the crystal as relaxed in r²SCAN+rVV10", "program": "dft", "run_in": "G₀W₀ with spin–orbit coupling", "as_run": ["G₀W₀ from r²SCAN, by the DFT code, on the structure that r²SCAN+rVV10 relaxed in the DFT code, with the screening's full dependence on frequency and without phonons. Each band edge is then moved as spin–orbit coupling moves it in r²SCAN."], "by_quantity": ["band gap, least direct gap: G₀W₀ from r²SCAN, plus r²SCAN's shift by spin–orbit coupling"], "in_general": "One step of many-body perturbation theory corrects the band edges, usually r²SCAN's. With elements beyond Ni, each then moves as spin–orbit coupling moves it in r²SCAN. Excitons and phonons are left out. On 23 heavy-atom crystals it missed measured gaps by 0.2 eV on average and 0.9 at worst, mostly too wide. Beyond those, CsF's was 0.8 too narrow. Copper's filled d levels make gaps about 1 eV too narrow, probably partly because our basis is incomplete. The DFT code calculates the quasiparticle levels, and r²SCAN's with and without the coupling. Our own scripts extrapolate the first in plane waves and k-points, interpolate them onto the crystal's denser bands, and add the coupling's effect.", "caveats": ["No parameter was fitted to measurement, but r²SCAN is G₀W₀'s usual start here because it came nearest to measured gaps in tests, which may have included this crystal."]}, "notes": ["G₀W₀ from r²SCAN, by the DFT code, on the structure that r²SCAN+rVV10 relaxed in the DFT code, with the screening's full dependence on frequency and without phonons. Each band edge is then moved as spin–orbit coupling moves it in r²SCAN."], "structure": {"cell": {"a": 7.829, "c": 9.668}, "sites": [["Cs", "1a", 0, 0, 0], ["Cs", "2d", "1/3", "2/3", 0.3305], ["Sb", "2d", "1/3", "2/3", 0.8087], ["Br", "3e", 0.5, 0, 0], ["Br", "6i", 0.1676, 0.8324, 0.6602]], "relaxed_in": "r²SCAN+rVV10", "starting_structure": "a measured one from the Crystallography Open Database"}, "values": {"band_gap_by_G₀W₀_plus_r²SCAN's_shift_by_spin–orbit_coupling_in_eV": 3.05, "least_direct_gap_by_G₀W₀_plus_r²SCAN's_shift_by_spin–orbit_coupling_in_eV": 3.08, "excess_of_the_least_direct_gap_over_the_band_gap_by_G₀W₀_plus_r²SCAN's_shift_by_spin–orbit_coupling_in_eV": 0.03}, "notes_on_the_results": {"notes": ["Band gap in G₀W₀, with spin–orbit coupling: 3.05 eV, indirect, from Γ to A. The least direct gap is 3.08 eV, at Γ. Other k-points, in another valley or along a flat band, lie so near an edge in energy that whether the gap is direct is too close to tell. Taken at face value, the conduction band is 0.03 eV higher at Γ than at A. Without the coupling the band gap is 3.18 eV. The steps and the error that follow are of that gap.", "In r²SCAN without rVV10, G₀W₀'s two edge states lie 2.04 eV apart. With bare exact exchange in place of r²SCAN's exchange and correlation they would lie 6.9 eV apart, so screening takes back 3.8 eV. The quasiparticles' weights Z are 0.78 at the top and 0.79 at the bottom.", "Convergence: 9 k-points, with the screening and the empty bands cut off at 100 eV, give an unconverged 2.98 eV. Extrapolating the mesh, from 6 and 9 points, changes that by −0.01 eV. Extrapolating the basis, by runs with harder PAW files and cutoffs of up to 260 eV on a coarser mesh, and by a remainder that is fitted to higher cutoffs in small cells, changes it by +0.22 eV. The numerical error is about ±0.06 eV, mostly from the basis."], "on_the_method": {"caveats": ["The numerical error is about ±0.06 eV, mostly from the basis."], "uncertainty_of_the_calculation": {"band gap": "0.06 eV"}}}, "run_times": {"this_calculation": ["G₀W₀@r²SCAN quasiparticle energies with their ground state, 3 runs (14 atoms): from 15 s (1 k-point, 1,225 bands, 100 eV screening cutoff) to 47 s (6 k-points, 1,225 bands, 100 eV screening cutoff) on 4 vCPUs (AMD EPYC), summing to 1.8 min.", "G₀W₀@r²SCAN quasiparticle energies with their ground state, 2 runs (14 atoms): 12 s (9 k-points, 1,225 bands, 100 eV screening cutoff) and 25 s (1 k-point, 2,581 bands, 165 eV screening cutoff) on 16 vCPUs (AMD EPYC).", "G₀W₀@r²SCAN quasiparticle energies with their ground state (14 atoms, 1 k-point, 4,996 bands, 260 eV screening cutoff): 68 s on 60 vCPUs (AMD EPYC).", "r²SCAN+rVV10 single point with band energies (14 atoms, 18 k-points, bands at 3 k-points): 6 s on 4 vCPUs (AMD EPYC).", "r²SCAN single point, 2 runs (14 atoms): 11 s (100 k-points) and 16 s (18 k-points) on 4 vCPUs.", "r²SCAN single point with band energies (14 atoms, 18 k-points, bands at 44 k-points): 7 s on 16 vCPUs (Intel Xeon).", "r²SCAN single point with band energies, 3 runs (14 atoms, 18 k-points): from 6 s (bands at 1 k-point) to 29 s (bands at 16 k-points) on 4 vCPUs, summing to 43 s.", "r²SCAN+SOC single point with band energies (14 atoms, 18 k-points, with a search for the band edges over many further k-points): 14 s on 16 vCPUs (AMD EPYC).", "Together these used 96 vCPU-minutes."]}}